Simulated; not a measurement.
{"formula": "EuCu4As2", "space_group": "R-3m", "property": "magnetic moments under pressure", "method": {"name": "r²SCAN, from cells of slightly less and more volume with the shape and atoms relaxed, at 0 K", "program": "dft", "known_error": "In our tests of r²SCAN on three strongly magnetic metals, the net moment's fall with pressure was within 12% of the measured one in two of them, but three times too small in YFe₂, and in 29 crystals whose d ln m/d ln V was 1 or more, another meta-GGA found no magnetic order in half, and typically differed by a factor of two in the rest."}, "notes": ["The remaining notes are on the crystal's structure and ground state.", "r²SCAN puts Eu's filled 4f levels too high, which narrows the gap of a compound of divalent Eu or closes it, and its volume can be 5% too small. It also binds trivalent Eu too weakly, by about 0.6 eV for each Eu atom beyond its usual error, in our test against measurement.", "A non-collinear magnetic order, of which none was calculated, may be lower.", "r²SCAN can choose the wrong magnetic order in a metal."], "structure": {"cell": {"a": 4.131, "c": 23.011}, "sites": [["Eu", "3a", 0, 0, 0], ["Cu", "6c", 0, 0, 0.1459], ["Cu", "6c", 0, 0, 0.4402], ["As", "6c", 0, 0, 0.2513]], "relaxed_in": "r²SCAN", "starting_structure": "a measured one from the Crystallography Open Database"}, "values": {"log_moment_slope_with_log_volume": 0.15, "hydrostatic_bulk_modulus_GPa": 89.1}, "ground_state": {"method": "r²SCAN", "program": "dft", "energy_above_hull_meV_per_atom": 24, "magnetic_order": "ferromagnetic"}, "notes_on_the_results": {"notes": ["With 2% less and more volume (steps of 0.02 in ln V), and the shape and atoms relaxed, in the same magnetic order, the pressure changes by +1.87 and −1.69 GPa, which is a bulk modulus of 89.1 GPa. Each 1% of volume changes a by 0.28% and c by 0.44%.", "The integral of the spin density's size, which is 1.02 μB per atom, changes by −0.28% when squeezed and by +0.31% when stretched, so d ln m/d ln V is 0.15. The net moment changes by −0.030 and +0.033 μB per formula unit."]}, "run_times": {"this_property": ["r²SCAN relaxation in a fixed cell, 5 runs (7 atoms, 864 k-points, spin-polarised): from 13 s (1 step) to 30 s (4 steps) on 16 vCPUs (AMD EPYC), summing to 2.0 min."]}}